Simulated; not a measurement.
{"formula": "ThPtSn", "space_group": "F-43m", "property": "Seebeck coefficient against doping and temperature", "of": {"carriers": "electrons"}, "method": {"name": "Boltzmann equation at a constant relaxation time, on r²SCAN's bands with spin–orbit coupling", "program": "The DFT code and BoltzTraP2 26.3.1", "known_error": "In our tests on 18 doped crystals with gaps under 1 eV in r²SCAN, it missed 76 measured coefficients by 24 μV/K in the median, and nine in ten by under 100."}, "notes": ["BoltzTraP2 interpolated the bands from 277 k-points that symmetry leaves distinct, and misses further points near the edges by about 1 meV.", "In an intermetallic compound of a transition metal, HSE06 can make the gap far too wide.", "Each mass is that of one parabolic band with as many electrons and the same conductivity or Seebeck coefficient. Those are of the electrons alone, and count the undoped crystal's own among them.", "While one sign of carrier conducts, the coefficient depends on how the relaxation time changes with energy, and not on its length. The second set of values has scattering in proportion to the density of states, which in doped crystals missed measurements by more, nearly always falling short, and sometimes had the wrong sign.", "Doping only moves the Fermi level in the static crystal's bands, which is crude at 10²¹ per cm³. Phonon drag and polarons are left out, and whether the crystal can be so doped or so heated isn't calculated.", "The remaining notes are on the crystal's structure and ground state.", "In an intermetallic compound, boride, carbide or silicide of a transition metal, the gap in r²SCAN can be too wide as well as too narrow.", "With spin–orbit coupling a gap in r²SCAN is usually too narrow, so it needn't be nearer the real one than the gap without."], "caution": "Some of these results are doubtful; see the notes after them.", "structure": {"cell": {"a": 6.797}, "sites": [["Th", "4a", 0, 0, 0], ["Pt", "4c", 0.25, 0.25, 0.25], ["Sn", "4b", 0.5, 0.5, 0.5]], "relaxed_in": "r²SCAN", "starting_structure": "a calculated one from the Materials Project"}, "values": {"net_doping_per_cm3": [1e+18, 1e+19, 1e+20, 1e+21], "seebeck_coefficient_microvolt_per_K": {"300 K": [-566, -369, -186, -79], "600 K": [-647, -488, -296, -140], "900 K": [-77, -420, -359, -182]}, "seebeck_coefficient_with_scattering_by_density_of_states_microvolt_per_K": {"300 K": [-499, -303, -121, -24], "600 K": [-558, -400, -208, -62], "900 K": [13, -318, -269, -102]}, "conductivity_over_relaxation_time_1e18_per_ohm_m_s": {"300 K": [0.065, 0.65, 6.2, 46], "600 K": [0.055, 0.52, 5.1, 43], "900 K": [0.33, 0.54, 4.3, 38]}, "undoped_seebeck_coefficient_microvolt_per_K": {"600 K": -17, "900 K": -4}, "undoped_seebeck_coefficient_with_scattering_by_density_of_states_microvolt_per_K": {"600 K": 39, "900 K": 75}, "undoped_conductivity_over_relaxation_time_1e18_per_ohm_m_s": {"600 K": 0.016, "900 K": 0.33}, "undoped_carriers_of_each_sign_per_cm3": {"600 K": 1.6e+17, "900 K": 3.7e+18}, "fermi_level_above_the_conduction_band_bottom_eV": {"300 K": [-0.11, -0.04, 0.03, 0.15], "600 K": [-0.28, -0.16, -0.03, 0.13], "900 K": [-0.37, -0.29, -0.12, 0.09]}, "conductivity_mass_in_electron_masses": {"300 K": [0.43, 0.43, 0.46, 0.61], "600 K": [0.54, 0.54, 0.55, 0.66], "900 K": [0.65, 0.65, 0.66, 0.74]}, "seebeck_mass_in_electron_masses": {"300 K": [1.8, 1.8, 1.8, 2.7], "600 K": [2.2, 2.2, 2.3, 2.8], "900 K": [2.5, 2.5, 2.6, 2.7]}, "highest_power_factor_over_relaxation_time_1e10_W_per_m_K2_s": {"300 K": 29, "600 K": 85, "900 K": 130}, "doping_at_that_power_factor_per_cm3": {"300 K": 1e+21, "600 K": 1e+21, "900 K": 1e+21}, "seebeck_coefficient_at_that_power_factor_microvolt_per_K": {"300 K": -79, "600 K": -140, "900 K": -182}, "with_a_coefficient_of_at_least_100_microvolt_per_K": {"highest_power_factor_over_relaxation_time_1e10_W_per_m_K2_s": {"300 K": 25}, "doping_at_that_power_factor_per_cm3": {"300 K": 5e+20}, "seebeck_coefficient_at_that_power_factor_microvolt_per_K": {"300 K": -100}}, "gap_of_these_bands_eV": 0.74}, "ground_state": {"method": "r²SCAN", "program": "dft", "energy_above_hull_meV_per_atom": 0, "magnetic_order": "none"}, "notes_on_the_results": {"notes": ["The undoped crystal's own electrons and holes change the coefficient by 10 μV/K or more up to 10¹⁸ per cm³ at 600 K and up to 10¹⁹ at 900 K, and the second set's often at heavier doping and lower temperature too. Those values hang on the gap, and on giving electrons and holes the same relaxation time. HSE06 gives these bands a gap of 0.95 eV.", "The bands have a gap of 0.74 eV, against a gap of 0.87 eV without spin–orbit coupling. r²SCAN puts empty f bands too low and filled ones too high, so these results would be unreliable if the narrow f bands of Th lay near a band edge, which this calculation doesn't tell.", "Within 0.3 eV of their bottom, the conduction bands have minima at a point near k = (0.61, 0, 0) (6 valleys), at Γ (one valley, 0.01 eV higher) and at a point near k = (0.27, 0.27, 0.27) (8 valleys, 0.15 eV higher). Here k is in the reciprocal axes of the conventional cell. Valleys with a barrier of under 15 meV between them count as one.", "The undoped values hang on the gap, and the coefficient above all on the assumption that electrons and holes have the same relaxation time. At 600 and 900 K the two sets disagree even in its sign, so the bands alone don't settle it. At 300 K the gap is too wide for the sums to give them.", "The highest power factor is sought among the dopings of 10¹⁷ to 10²¹ per cm³ that give the coefficient the carriers' own sign, and leave the Fermi level within 0.5 eV of the gap. At 300, 600 and 900 K it is still rising at one of those limits. At 300 K its coefficient is under 100 μV/K in size, so the carriers' own conduction of heat would leave a poor thermoelectric."]}, "run_times": {"this_property": ["r²SCAN+SOC single point with band energies, 4 runs (3 atoms, 6×6×6 k-mesh): from 10 s (bands at 29 k-points) to 31 s (bands at 153 k-points) on 4 vCPUs (AMD EPYC), summing to 72 s.", "BoltzTraP2, band interpolation and Boltzmann transport (3 atoms, 14 bands, 277 irreducible k-points): 21 s on 4 vCPUs (AMD EPYC).", "BoltzTraP2, band interpolation and search for valleys (3 atoms, 14 bands, 277 irreducible k-points): 17 s on 4 vCPUs (AMD EPYC).", "Together these used 7.3 vCPU-minutes."]}}